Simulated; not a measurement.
{"material": "amorphous SiO₂/largely crystalline HfO₂ with an oxide layer of 50% Dy and 50% Sm", "family": "dipole layers between amorphous silica and largely crystalline hafnia", "design": {"dopant": "Dy", "codopant": "Sm", "share": 50}, "added_cations_1e14_per_cm2": {"Dy": 3.63, "Sm": 3.63}, "method": "Learned potentials made this structure. NEP89 quenched the two films, and PET-MAD relaxed them, and then, with every mass set to 25 u, melted the middle of the stack at 5000 K, held it at 3200 K for 4.5 ps, cooled it to 1400 K in 9 ps and then to 100 K, and relaxed it. r²SCAN in our DFT code at 500 eV (PAW, Γ point, dipole correction) then relaxed it for up to 12 steps, towards 0.12 eV/Å. Atoms tagged 0 stayed where the potentials put them, and those tagged 2 moved as one body. The undoped stacks' and crystalline oxides' values were calculated beforehand in our DFT code, with the same PAW files. A threshold shift is the vacuum step of a blank, which is the same stack with a layer of HfO₂, less this stack's. The learned potential is poor for open 4f shells, so it melted Y in place of Dy, and only the DFT relaxation tells the two apart. There Dy is trivalent, with its 4f electrons held in the core, so their levels are left out of the gap. The learned potential is poor for open 4f shells, so it melted Y in place of Sm, and only the DFT relaxation tells the two apart. There Sm is trivalent, with its 4f electrons held in the core, so their levels are left out of the gap.", "check_against_measurements": {"summary": "This method missed its check against measured shifts twice. At first, against the stack with no layer, only three of La, Al, Y, Mg and Sc had the right sign, where four were asked. The blank was brought in after that, and Ti, Ta, Sr and three lanthanides were tried, the last with Y standing in for them in the melt. Differences between layers were then 0.32 V off (root mean square), where 0.25 was allowed and predicting no change gives 0.44. Against the blank, ten of the 11 shifts were too negative, and two of the three measured as positive weren't reproduced. The most negative shift was about twice the largest reported for it, and for the four new elements with negative measured shifts, differences were no better than predicting none. So the check supports a large change's direction, and not its size. Most measured doses are unknown, and two values are inferred from abstracts. The other elements, and the gap, thickness and energy, are unchecked.", "properties": {"threshold shift": {"bar": "missed, with differences between layers 0.32 V off, where 0.25 was allowed and predicting no change gives 0.44, and two of three measured positive shifts not reproduced", "least_change_taken_as_resolved": "0.75 V"}}}, "limits": "There is no silicon channel, gate metal or fixed charge, and the layer was put at the interface by hand. The potentials have no explicit long-range electrostatics. PET-MAD's energies favour large dipoles more than r²SCAN's do, so it probably exaggerates differences between layers. The slab's free faces can set its gap. The melt's height is fixed by an assumed volume for each oxide, which the added thickness mostly repeats.", "caution": "Some of these results are doubtful; see the notes after them.", "zero_of_the_shifts": "The blank only adds HfO₂ to HfO₂, which should shift nothing, yet its vacuum step lies 0.26 ± 0.05 V from that of the stack with no layer, for an unknown cause. So the zero of these shifts is unsure by about that much, and those from the blank were mostly more negative than the measured ones.", "cells": 128, "threshold_shift_V": {"mean": -0.524, "standard_error": 0.077}, "added_thickness_angstrom": {"mean": 2.693, "standard_error": 0.023}, "slab_gap_r2SCAN_plus_HSE06_opening_eV": {"mean": 4.943, "standard_error": 0.041}, "energy_per_cation_from_crystalline_oxide_eV": {"mean": -0.131, "standard_error": 0.028}, "single_cells_shifts_V": [0.81, -1.47, -0.69, -0.92, -2.21, 1.04, -1.36, -1.47, -1.1, -0.02, -1.12, -1.44, -1.43, -0.51, -0.12, -0.6, -1.57, -1.1, -0.36, -0.37, -0.58, -0.64, -1.42, -1.33, -1.29, 0.26, -0.63, -0.29, -0.61, -0.63, -1.01, 1.13, -1.13, -0.43, 0.56, -1.81, -0.41, -0.33, -1.25, -0.59, 0.4, 0.67, -1.41, -0.56, 0.84, 0.17, -1.06, 1.57, 0.36, -0.32, -1.1, -0.41, 1.21, -0.38, 0.01, -0.28, -0.19, -0.81, 0.65, -1.99, -2.31, -0.58, -1.52, -1.33, -0.47, -0.83, 0.61, 0.2, -0.83, -0.68, -1.27, 0.49, 0.61, 0.8, -0.95, 0.33, -2.16, -0.64, -0.84, -0.97, -0.08, 1.09, -1.53, 0.58, 0.08, -1.96, -2.13, -1.11, -0.8, -0.66, -0.39, -0.7, 0.24, -0.11, 0.49, -1.23, -2.08, 0.89, -0.28, -1.7, -0.52, 0.66, 0.95, -0.76, 0.04, -1.7, -0.62, 0.14, 1.3, -0.21, -0.63, -1.82, -1.56, -0.98, 0.7, -1.64, -1.65, -0.38, -1.94, 0.07, 0.04, -0.22, 0.44, -1.35, -0.28, -0.12, 0.34, -0.54], "report": "Means over 128 cells, each ± its standard error. Learned potentials melted, quenched and relaxed them, and r²SCAN relaxed their middles further.\nThreshold shift from the blank: −0.52 ± 0.08 V. Single cells scatter by 0.88 V, with quartiles of −1.16, −0.58 and +0.07 V.\nThat is a dipole of −0.19 ± 0.03 D for each added cation, counted positive where the hafnia's side is positive.\nFrom the stack with no layer, the shift would be −0.26 ± 0.08 V. The check against measurements didn't settle which zero is better.\nFormal ionic charges on the same atoms, with no electronic screening, would give −0.87 ± 0.36 V from the blank.\nIn 4 of the cells, HSE06 at fixed atoms moves the shift by −0.03 ± 0.02 V. That isn't included.\nMeasured with Dy alone, in other stacks: about −0.25 V from a 1 nm cap, of which an unknown share reached the interface (Van Elshocht et al., Journal of Vacuum Science and Technology B 27, 209, 2009).\nNo measured shift was compared for Sm.\nDy: effective coordination number 5.2, with Dy–O bonds of 2.25 Å. Of its oxygens, 44% also bind Si and 56% Hf. Its depths have a standard deviation of 2.0 Å.\nSm: effective coordination number 5.4, with Sm–O bonds of 2.33 Å. Of its oxygens, 44% also bind Si and 57% Hf. Its depths have a standard deviation of 1.9 Å.\nAgainst the stack with no layer, Si–O–Si bridges change by −2.4 ± 0.2 a cell, and oxygens on just one Si by +4.9 ± 0.3. Against the blank, whose HfO₂ itself opens about two bridges, they change by −0.4 ± 0.2 and +0.8 ± 0.3.\nThickness added to the stack with no layer: +2.69 ± 0.02 Å. The melt was held 2.78 Å taller, by an assumed 38.2 Å³ for each added cation with its oxygen, so this thickness mostly repeats an input.\nGap of the whole slab: 4.94 ± 0.04 eV, against 5.09 in the blank. It is r²SCAN's mean of 3.93 eV, plus the 1.01 eV that HSE06 adds in 4 of the cells.\nIn r²SCAN the highest filled state lies 95% on O, with 28% in the two unmelted outer layers. In r²SCAN the lowest empty state lies 49% on O, 38% on Hf, 5% on Si, with 54% in the two unmelted outer layers. A state's shares are as our DFT code divides it among the atoms, and another division would give other shares.\nEnergy to take in a cation from Dy₂O₃ (space group 206, relaxed in r²SCAN in VASP) and Sm₂O₃ (space group 206, relaxed in r²SCAN in VASP): −0.13 ± 0.03 eV. It includes what the fast quench leaves in the glass.\nThe learned potential is poor for open 4f shells, so it melted Y in place of Dy, and only the DFT relaxation tells the two apart. There Dy is trivalent, with its 4f electrons held in the core, so their levels are left out of the gap.\nThe learned potential is poor for open 4f shells, so it melted Y in place of Sm, and only the DFT relaxation tells the two apart. There Sm is trivalent, with its 4f electrons held in the core, so their levels are left out of the gap.\nr²SCAN's root mean square force on the melted atoms was 0.44 eV/Å before it relaxed them. The largest force left in a cell has a median of 0.10 eV/Å, and is at most 4.49.", "notes_on_the_results": {"known_limit": "Where our DFT code holds a lanthanide's 4f shell in the core, it uses pslibrary's PAW files with an added f projector. That projector was set by agreement with VASP, so a repeat in VASP isn't wholly independent. "}, "run_times": ["melt and quench of 2 cells with the learned potential PET-MAD, 64 runs (164 atoms): 3,714 to 6,602 s each on 4 vCPUs (AMD EPYC).", "r²SCAN relaxation in our DFT code, 128 runs (164 atoms): 125 to 1,239 s each on 16 vCPUs (AMD EPYC, Intel Xeon).", "HSE06 single point in our DFT code, 4 runs (164 atoms): 522 to 854 s each on 16 vCPUs (AMD EPYC, Intel Xeon)."]}